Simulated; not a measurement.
{"formula": "SrCu2Sb2", "space_group": "C2/m", "property": "Bader charges", "method": {"name": "r²SCAN, with Bader's analysis of the density", "program": "our DFT code", "known_error": "In our tests on over 100 crystals, our DFT code's and VASP's mean charges of an element differed by 0.01 e in the median, and by about 0.3 e at most, in perchlorates, where our DFT code's match a calculation with all the electrons."}, "notes": ["A Bader charge is not an oxidation state: in a salt it's usually smaller, and in an alloy it also counts how the atoms share the space.", "Our own script averages the atoms' charges, and gives any maximum of the density on a bond between two like atoms of a non-metal or metalloid to those atoms.", "Electrons between the atoms, as in an electride, count as an atom's unless the density has a maximum there.", "The values leave out spin–orbit coupling."], "caution": "The crystal's structure or ground state is in some doubt; see the notes after the results.", "values": {"mean_charges_e": {"Sr": 1.43, "Cu": -0.12, "Sb": -0.59}, "mean_basin_volumes_Å3": {"Sr": 19.7, "Cu": 16.3, "Sb": 30.6}}, "structure": {"cell": {"a": 6.507, "b": 6.418, "c": 6.235, "beta": 119.33}, "sites": [["Sr", "2a", 0, 0, 0], ["Cu", "4h", 0, 0.1947, 0.5], ["Sb", "4i", 0.4115, 0, 0.7276]], "relaxed_in": "r²SCAN", "starting_structure": "a calculated one from the Alexandria database"}, "ground_state": {"method": "r²SCAN", "program": "our DFT code", "energy_above_hull_meV_per_atom": 7, "magnetic_order": "none"}, "notes_on_the_results": {"notes": ["The remaining notes are on the crystal's structure and ground state.", "The crystal lies 7 meV per atom above another structure of this formula, one from the Materials Project in space group P4/nmm."]}, "run_times": {"this_property": ["Our DFT code, r²SCAN single point with Bader charges (5 atoms, 864 k-points): 63 s on 4 vCPUs (Intel Xeon)."]}}